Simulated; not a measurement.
{"formula": "W2O5", "space_group": "P2/m", "property": "relaxed structure and formation energy", "method": {"name": "r²SCAN+U (U = 3 eV on W)", "program": "dft", "known_error": "On oxides and halides with a U in our tests, it missed measured formation enthalpies by 0.03 eV per atom and volumes by 1% on average. Its competing phases and elements may have used any of our builds. Put on one zero, their energies agreed within 0.13 meV per atom in nine of ten, but about one magnetic run in fifty ended in another state."}, "notes": ["The values with spin–orbit coupling rest on a further run, with no atom moved and the spins started along c. All the others leave it out.", "The hull is built from a list of measured and predicted phases of these elements, in the same method. Most of those were relaxed by a learned potential and then loosely by DFT, which in a few left the potential's cell as it was.", "The energies of the metals with a U, and of O₂, F₂ and Cl₂, each have a shift that is fitted to measured formation enthalpies.", "The states at the Fermi level are averaged over about 0.1 eV.", "A label such as W1 counts that element's sites, in the structure's order.", "The formation energy is relative to W's fitted energy and O₂'s fitted energy.", "The formation energy isn't corrected for spin–orbit coupling.", "The magnetic orders were compared without spin–orbit coupling, which is strong on W, and can change which is lowest.", "r²SCAN+U can choose the wrong magnetic order, or give one to a crystal that really has none.", "A U can give moments to a compound with one d electron that really has none, as it does the metal SrVO₃, and VO₂, whose ions really pair.", "With a U, an order of the d orbitals can distort a crystal far more than it really does."], "caution": "Some of these results are doubtful; see the notes after them.", "values": {"formation_energy_eV_per_atom": -2.078, "energy_above_hull_meV_per_atom": 46, "band_gap_eV": 0.0, "states_at_fermi_level_per_eV_per_atom": 0.13, "unenhanced_sommerfeld_coefficient_mJ_per_K2_per_mol_of_atoms": 0.32, "density_g_per_cm3": 7.89, "volume_Å3_per_atom": 13.45, "magnetic_order": "antiferromagnetic", "kind_of_order_is_decided_in_this_method": true, "net_moment_μB_per_formula_unit": 0.0, "band_gap_with_spin_orbit_eV": 0.0, "states_at_fermi_level_with_spin_orbit_per_eV_per_atom": 0.14, "dimensions_of_bonding": 3, "is_polar": false, "nearest_neighbours_Å": {"W–O": 1.79}, "neighbours": {"W1": "6 O at 1.90 to 2.07 Å [WO₆ octahedron, angles 77 to 103°]", "W2": "6 O at 1.79 to 2.19 Å [WO₆ octahedron, uneven bonds, angles 74 to 105°]", "O1 and O2": "3 W at 1.94 to 2.19 Å", "O3, O4 and O5": "2 W at 1.79 to 1.99 Å (175 to 179° apart)"}, "shortest_distances_of_other_pairs_Å": {"W–W": 3.17}, "lowest_mixture_of_other_formulas": [{"formula": "W17O47", "space_group": "P2/m", "share_of_atoms": 0.703, "formation_energy_eV_per_atom": -2.182, "structure_is_from": "the Materials Project"}, {"formula": "WO2", "space_group": "P4_2/mnm", "share_of_atoms": 0.297, "formation_energy_eV_per_atom": -1.988, "structure_is_from": "the Materials Project"}], "energy_above_that_mixture_meV_per_atom": 46}, "measured": ["Measured on W2O5 (phase not stated): formation enthalpy -337.9 kcal/mol (298 K).", "Measured on W2O5 (phase not stated): formation enthalpy -1419.2 kJ/mol, or -2.1013 eV/atom."], "structure": {"cell": {"a": 6.686, "b": 3.794, "c": 7.784, "beta": 107.44}, "sites": [["W", "2m", 0.1946, 0, 0.177], ["W", "2m", 0.2122, 0, 0.6771], ["O", "2m", 0.1314, 0, 0.4154], ["O", "2m", 0.1305, 0, 0.9009], ["O", "2m", 0.4929, 0, 0.7493], ["O", "2n", 0.1972, 0.5, 0.1762], ["O", "2n", 0.1998, 0.5, 0.6755]], "relaxed_in": "r²SCAN+U (U = 3 eV on W)", "before_relaxation": {"source": "a calculated one from the Alexandria database", "space_group": "Cmm2", "cell": {"a": 4.038, "b": 12.881, "c": 3.863}, "sites": [["W", "4e", 0, 0.1509, 0], ["O", "2a", 0, 0, 0.0267], ["O", "4e", 0, 0.1544, 0.5021], ["O", "4e", 0, 0.3163, 0.9943]]}}, "notes_on_the_results": {"notes": ["One compound that might be among its lowest competing phases, W₈O₂₁ (from the Materials Project, space group Pbam, with 116 atoms in its primitive cell), went uncalculated, so the energy above the hull may be too low.", "DFT reaches this structure both by itself and after a learned potential has taken the relaxation's first steps. No distortion of lower symmetry was looked for, except any that an order of spins or orbitals brings, so the crystal may be unstable against one.", "The crystal's relaxation began in space group Cmm2 with 7 atoms in the primitive cell, and didn't keep that symmetry.", "Through its 6 O, each W shares edges with 2 W, and corners with 5 W (W–O–W 153 to 179°).", "Another structure of this formula, one from the Materials Project in space group Pmma, lies 12 meV per atom above the crystal.", "Occupations of the d shells' natural orbitals, out of 1 for each spin, with U = 3 eV on W: W1, majority 0.93, 0.56, 0.51, 0.36, 0.30 and minority 0.33, 0.29, 0.23, 0.21, 0.13; W2, majority 0.58, 0.44, 0.39, 0.37, 0.35 and minority 0.36, 0.35, 0.31, 0.28, 0.25.", "The electrons with a U may settle in several states, and this is the lowest that a search found in this cell. The orbitals with a U have less symmetry than the starting structure, and the atoms were free to follow.", "A U works against bonds between atoms of Mo or W, and favours moments in their place. In our tests the U stretched the Mo–Mo pairs of four halides 0.6 to 0.7 Å beyond their measured lengths, which r²SCAN alone missed by 0.2 to 0.3. It stretched two other crystals' by 0.2, and left several as they were. In this crystal, atoms of Mo or W have moments, and their polyhedra share edges or faces. Not all such neighbours really bond. But if these do, their moments, their couplings and the gap may be false, and a form with shorter bonds may be more stable. An oxide may also seem much more stable than it is: of 36 with such moments, the U lowered the energy above the hull in 28, and by over 100 meV per atom in 11.", "The crystal comes out as a metal with its U, which suits insulators: a U favours moments, and an order of charges or orbitals that would open a gap can be missed."]}, "run_times": {"relaxation_and_ground_state": ["The learned potential PET-MAD, first guess at the structure, which DFT may not use (7 atoms): 11 s on 4 vCPUs (Intel Xeon).", "r²SCAN+U single point, 36 runs: from 5 s (7 atoms, 224 k-points, light settings) to 3.5 min (28 atoms, 280 k-points, spin-polarised) on 4 vCPUs, summing to 17 min.", "r²SCAN+U single point (14 atoms, 120 k-points, spin-polarised, light settings): 9 s on 16 vCPUs (AMD EPYC).", "r²SCAN+U search for the lowest filling of the orbitals, 3 runs (spin-polarised, light settings): from 31 s (28 atoms, 8 k-points) to 77 s (7 atoms, 32 k-points) on 4 vCPUs (AMD EPYC), summing to 2.6 min.", "r²SCAN+U relaxation, 3 runs (spin-polarised): from 5 s (7 atoms, 400 k-points, 8 steps) to 12 s (28 atoms, 280 k-points, 7 steps) on one H100 GPU, summing to 24 s.", "r²SCAN+U relaxation, 3 runs (spin-polarised): from 26 s (7 atoms, 189 k-points, 5 steps) to 2.2 min (14 atoms, 200 k-points, 9 steps) on 4 vCPUs, summing to 3.4 min.", "r²SCAN+U relaxation, 2 runs (spin-polarised): 31 s (7 atoms, 1,120 k-points, 5 steps) and 3.5 min (28 atoms, 100 k-points, 22 steps) on 16 vCPUs (AMD EPYC).", "r²SCAN+U single point, 9 runs (28 atoms, spin-polarised): from 12 s (16 k-points, light settings) to 6.0 min (280 k-points) on 4 vCPUs, summing to 14 min.", "r²SCAN+U relaxation (28 atoms, 280 k-points, spin-polarised, 8 steps): 4.1 min on 16 vCPUs (AMD EPYC).", "r²SCAN+U single point with band energies (28 atoms, 280 k-points, bands at 193 k-points, spin-polarised): 5 s on one H100 GPU.", "r²SCAN+U single point with density of states (28 atoms, 70 k-points, 560-point k-mesh for the density of states, spin-polarised): 49 s on 16 vCPUs (AMD EPYC).", "r²SCAN+U+SOC single point with density of states (28 atoms, 70 k-points, 560-point k-mesh for the density of states): 2.8 min on 16 vCPUs (AMD EPYC).", "Together these used 5.6 vCPU-hours and 29 s of an H100."]}}